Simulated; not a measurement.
{"formula": "CsNdP4O12", "space_group": "P2_1", "property": "second-order optical susceptibility", "method": {"name": "r²SCAN perturbation theory to third order, for the electrons at low frequency with the ions held", "program": "Our DFT code, with our own scripts for the figures over directions", "known_error": "In our tests on 17 crystals with gaps over 1.5 eV in r²SCAN, a main entry was typically 15% from the one measured with infrared light and at worst 3 times it, in NaNO₂, and small entries were far rougher."}, "notes": ["The response has local fields but no excitons, and keeps r²SCAN's own gap, which is about 6.1 eV on its k-mesh, though a mesh can miss the band edges.", "d is half of χ⁽²⁾, in Voigt's notation with x along a, y along b and z normal to both. Symmetry, and Kleinman's at low frequency, gives the entries that aren't listed, and all change sign in the inverted crystal.", "A powder's d is Kurtz and Perry's root mean square over orientations, which ignores phase matching. The largest d is a size, without its sign.", "Miller's ratio is the powder's d over the cube of the mean linear susceptibility.", "The tests that give the known error had no compound of Nd.", "The remaining notes are on the crystal's structure and ground state.", "A real form can lie above another if it is made at high pressure or temperature. DFT can also misrank two forms, as r²SCAN puts rutile above anatase, and hcp Co above bcc.", "Nd is calculated as trivalent, with its 4f electrons held in the core, so their moment and levels are left out. Its PAW file is pslibrary's, regenerated with an added f projector that was set by agreement with VASP.", "The gap in r²SCAN is usually too narrow, but the 4f levels that are left out, above all Pr's and Tb's, can really lie inside a wide gap, and make the real one narrower still."], "structure": {"cell": {"a": 7.165, "b": 9.234, "c": 8.832, "beta": 99.6}, "sites": [["Cs", "2a", 0.1704, 0.0002, 0.1759], ["Nd", "2a", 0.2989, 0.1646, 0.6973], ["P", "2a", 0.1453, 0.5369, 0.5427], ["P", "2a", 0.1927, 0.5919, 0.2267], ["P", "2a", 0.4164, 0.3915, 0.0699], ["P", "2a", 0.4405, 0.773, 0.6256], ["O", "2a", 0.0091, 0.1369, 0.8164], ["O", "2a", 0.0405, 0.1116, 0.4918], ["O", "2a", 0.1579, 0.4004, 0.632], ["O", "2a", 0.225, 0.4653, 0.1099], ["O", "2a", 0.2247, 0.5054, 0.3867], ["O", "2a", 0.2919, 0.6467, 0.6386], ["O", "2a", 0.3455, 0.702, 0.2335], ["O", "2a", 0.3466, 0.9157, 0.5937], ["O", "2a", 0.36, 0.3194, 0.9204], ["O", "2a", 0.4244, 0.9972, 0.9087], ["O", "2a", 0.4216, 0.2198, 0.4696], ["O", "2a", 0.4532, 0.2671, 0.198]], "relaxed_in": "r²SCAN", "starting_structure": "a calculated one from the Materials Project"}, "values": {"powder_d_pm_per_V": 0.2, "largest_d_with_pump_and_harmonic_polarised_alike_pm_per_V": 0.46, "light_polarised_for_that_d": "along b", "d_pm_per_V": {"d22": -0.46, "d23": 0.1, "d16": -0.05, "d14": 0.0}, "refractive_indices_for_light_polarised": {"along b": 1.559, "at θ = 16° from z and φ = 0° from x": 1.561, "at θ = 74° from z and φ = 180° from x": 1.566}, "miller_ratio_pm_per_V": 0.067}, "ground_state": {"method": "r²SCAN", "program": "our DFT code", "energy_above_hull_meV_per_atom": 7, "magnetic_order_without_4f_moments": "none"}, "notes_on_the_results": {"notes": ["The remaining notes are on the crystal's structure and ground state.", "The crystal lies 7 meV per atom above another structure of this formula, a measured one (COD 1541197) in space group P2_1/c."]}, "run_times": {"this_property": ["Our DFT code, r²SCAN DFPT Raman tensors and χ⁽²⁾ with their ground state (36 atoms, 12 k-points, 4×4×4 k-mesh for the field's response in a reduced basis): 22 min on 16 vCPUs (AMD EPYC)."]}}